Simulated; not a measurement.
{"formula": "CaCuAs", "space_group": "P6_3/mmc", "property": "point defect", "of": {"defect": "O on As's site"}, "method": {"name": "HSE06 supercell at one k-point, with the atoms held where r²SCAN left them after a search in PBEsol, and corrected for its size", "program": "VASP 6.6.1, with our DFT code for the band gap and the permittivities, our DFT code for the step to the valence-band top, and pydefect 0.10.1 for the correction", "known_error": "Twenty donors' levels were 0.13 eV from measured ones on average, but the eight deeper than 0.1 eV were 0.3 off and the worst 1.2. Any check of this hybrid's levels against measurement, here or in the notes, used r²SCAN's step from the supercell's highest filled level to the valence-band top. None was repeated with the hybrid's own step, which is used here. That step is calculated in our DFT code, and is taken to be the same in VASP."}, "notes": ["Charges from +1 to −1 were calculated, in a supercell of 48 atoms whose images lie 10.7 Å apart. There, at one mean-value k-point, away from Γ, VASP relaxed 13 defect structures with PBEsol, and then, with r²SCAN, the best at each charge that the defect held. A relaxation stops, often at its first step in the second functional, once it is predicted to gain under 4 meV more in the first or 8 meV in the second, and that gain is counted. One that runs out of steps may have up to 50 meV left. The size correction (after Kumagai and Oba) uses a static permittivity of 20 to 22 by axis.", "Only the nearest neighbours are listed, so longer bonds may be left out."], "caution": "Some of these results are doubtful; see the notes after them.", "structure": {"cell": {"a": 4.158, "c": 7.945}, "sites": [["Ca", "2a", 0, 0, 0], ["Cu", "2c", "1/3", "2/3", 0.25], ["As", "2d", "1/3", "2/3", 0.75]], "relaxed_in": "r²SCAN", "starting_structure": "a calculated one from the Materials Project"}, "values": {"host_band_gap_eV": 0.52, "stable_charges": [1, 0, -1], "transition_levels": [{"charges": "+1/0", "above_valence_band_eV": 0.04, "below_conduction_band_eV": 0.48}, {"charges": "0/-1", "above_valence_band_eV": 0.04, "below_conduction_band_eV": 0.48}]}, "ground_state": {"method": "r²SCAN", "program": "our DFT code", "energy_above_hull_meV_per_atom": 0, "magnetic_order": "none"}, "notes_on_the_results": {"notes": ["VASP then ran HSE06 on three of the defect's structures and on the perfect cell, with the atoms held. Those are the states that were stable in r²SCAN or might become so, and the hybrid hasn't tested any other charge. The valence-band top is the perfect cell's highest level, moved by HSE06's own step from its k-point to the true top, and the gap of 0.5 eV is HSE06's by our DFT code. The step from the perfect cell's highest filled level to the valence-band top is 0.70 eV, by two HSE06 runs in our DFT code on r²SCAN's structures: the perfect supercell at its one k-point, and the crystal's own cell on a k-mesh. Having only one k-point shifts that level, usually downwards through the exact exchange, and counting the step from it cancels that error.", "As the Fermi level rises through the gap, the defect's charge goes from +1 to 0, then −1. (+1/0) lies 0.04 eV above the valence-band top and 0.48 eV below the conduction-band bottom. (0/−1) lies 0.04 eV above the valence-band top and 0.48 eV below the conduction-band bottom.", "Counting from the valence-band top, the study from r²SCAN's energies, in the same gap, has (+1/−1) at 0.10 eV.", "At a charge of +1, it has 2 Cu at 2.00 Å and 2 Ca at 2.31 Å, where As had 3 Cu at 2.40 Å and 6 Ca at 3.12 Å (of which 4 Ca are now 3.66 to 3.70 Å away and 1 Cu is now 3.66 Å away), and lies 1.0 Å off the site. At a charge of 0, with one unpaired electron and 53% of the atoms' spin on one O, two Cu and three Ca, it has 1 Cu at 2.18 Å and 3 Ca at 2.21 Å, where As had 3 Cu at 2.40 Å and 6 Ca at 3.12 Å (of which 3 Ca are now 4.40 to 4.46 Å away and 3 Cu are now 3.08 to 3.16 Å away), and lies 1.6 Å off the site. At a charge of −1, it has 1 Cu at 2.12 Å and 3 Ca at 2.18 to 2.21 Å, where As had 3 Cu at 2.40 Å and 6 Ca at 3.12 Å (of which 3 Ca are now 4.49 to 4.57 Å away and 3 Cu are now 2.98 to 3.17 Å away), and lies 1.8 Å off the site.", "The charge 0 is stable by only 0.01 eV, which is within this method's error, so it may not be stable at all. The level (+1/0) lies so near the valence-band top that the charge +1 may not be stable.", "The remaining notes are on the crystal's structure and ground state.", "In r²SCAN, a gap as narrow as this crystal's is often half the real one, or less."]}, "run_times": {"this_property": ["Our DFT code, r²SCAN single point (6 atoms, 108 k-points): 4 s on 4 vCPUs (AMD EPYC).", "Our DFT code, HSE06 single point with band energies (6 atoms, 196 k-points, bands at 2 k-points): 40 s on 16 vCPUs (AMD EPYC).", "Our DFT code, r²SCAN single point with band energies (6 atoms, 196 k-points, bands at 4 k-points): 6 s on 4 vCPUs (AMD EPYC).", "Our DFT code, r²SCAN DFPT Γ-point phonons, permittivity and Born charges with their ground state (6 atoms, 256 k-points, further k-points of its own for the field's response): 41 s on 16 vCPUs (AMD EPYC).", "pydefect, finite-size charge corrections, 13 runs: 2 to 3 s each on 4 vCPUs, summing to 29 s.", "Our DFT code, HSE06 single point of the perfect supercell for the step to the valence-band top (48 atoms, 1 k-point): 27 s on 16 vCPUs (Intel Xeon).", "Our DFT code, HSE06 single point with band edges for the step to the valence-band top (6 atoms, 196 k-points): 7 s on 16 vCPUs (Intel Xeon).", "Its runs, timed or not, include those on the perfect crystal, and the semilocal search for the defect's structures."]}}